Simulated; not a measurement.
{"formula": "MnTi2S6", "space_group": "C2/m", "property": "band gap", "method": {"name": "HSE06, without phonons or spin–orbit coupling", "program": "dft", "known_error": "In our tests on 44 magnetic insulators of 3d metals, HSE06 missed the measured gap, mostly an edge of absorption, by 0.7 eV on average, and was usually too wide."}, "notes": ["Whether the gap is direct is judged in the zone of the magnetic cell, which is twice as large as the crystal's primitive cell and folds its bands.", "HSE06 can hold up moments and open a false gap in a compound that is really a metal, as many with one d electron or a mixed valence are.", "The remaining notes are on the crystal's structure and ground state.", "r²SCAN+rVV10 can choose the wrong magnetic order, or give one to a crystal that really has none."], "caution": "The crystal's structure or ground state is in some doubt; see the notes after the results.", "structure": {"cell": {"a": 15.184, "b": 3.392, "c": 7.105, "beta": 107.03}, "sites": [["Mn", "2a", 0, 0, 0], ["Ti", "4i", 0.3335, 0, 0.6687], ["S", "4i", 0.1615, 0, 0.0872], ["S", "4i", 0.1671, 0, 0.5748], ["S", "4i", 0.4999, 0, 0.771]], "relaxed_in": "r²SCAN+rVV10", "starting_structure": "a calculated one from the Alexandria database"}, "values": {"band_gap_eV": 0.6, "gap_type": "indirect", "least_direct_gap_eV": 0.67}, "ground_state": {"method": "r²SCAN+rVV10", "program": "dft", "energy_above_hull_meV_per_atom": 23, "band_gap_eV": 0.15, "magnetic_order": "antiferromagnetic"}, "notes_on_the_results": {"notes": ["The remaining notes are on the crystal's structure and ground state.", "Calculated moments can open a gap as narrow as this crystal's in one that is really a metal, as r²SCAN's do in TaSe₂, though a real gap may also be wider."]}, "run_times": {"this_property": ["HSE06 single point with band energies, 2 runs (18 atoms, 24 k-points, bands at 4 k-points, spin-polarised): 32 to 42 s each on 16 vCPUs (AMD EPYC).", "PBEsol+U single point, 6 runs (18 atoms, 12 k-points, spin-polarised): 6 to 18 s each on 4 vCPUs (AMD EPYC), summing to 74 s.", "PBEsol+U search for the lowest filling of the orbitals (18 atoms, 12 k-points, spin-polarised, light settings): 9 s on 4 vCPUs (AMD EPYC).", "HSE06 single point with band energies (18 atoms, 24 k-points, bands at 5 k-points, spin-polarised): 52 s on 16 vCPUs (AMD EPYC).", "Together these used 39 vCPU-minutes."]}}